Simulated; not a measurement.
{"formula": "Ba2Ag2TeSeF2", "space_group": "P4mm", "property": "elastic stiffness", "method": {"name": "r²SCAN, from the stresses under strains of about 1% with the atoms relaxed, at 0 K", "program": "dft", "known_error": "In our tests of r²SCAN on semiconductors and insulators without moments, the bulk modulus was typically 6% from the measured one (167 crystals), and the shear modulus 4%, mostly too high (57)."}, "notes": ["The constants are the independent ones, in Voigt's notation, with x along a and y in the plane of a and b.", "The first three moduli are a polycrystal's, as Hill's means of Reuss's and Voigt's bounds, and they give the sound speeds and the Debye temperature. The hydrostatic bulk modulus is a single crystal's, in the limit of zero pressure. The minimum conductivity is Cahill's estimate of what vibrations alone would carry in the same solid fully disordered, at high temperature, and isn't the crystal's.", "An elastically stable crystal can still have unstable vibrations.", "The values leave out spin–orbit coupling.", "The remaining notes are on the crystal's structure and ground state.", "r²SCAN puts Cu's and Ag's filled d levels too high, so such a compound's gap is typically 0.6 to 1.1 eV too narrow, and can close.", "With spin–orbit coupling a gap in r²SCAN is usually too narrow, so it needn't be nearer the real one than the gap without."], "values": {"bulk_modulus_GPa": 49.2, "shear_modulus_GPa": 21.4, "young_modulus_GPa": 56.1, "poisson_ratio": 0.31, "elastically_stable": true, "elastic_constants_GPa": {"C11": 93.0, "C12": 26.2, "C13": 39.3, "C33": 55.1, "C44": 25.3, "C66": 18.2}, "density_g_per_cm3": 6.41, "hydrostatic_bulk_modulus_GPa": 48.2, "bulk_modulus_bounds_GPa": [48.2, 50.1], "shear_modulus_bounds_GPa": [20.0, 22.8], "universal_anisotropy_index": 0.76, "bulk_over_shear_modulus": 2.3, "young_moduli_along_x_y_z_GPa": [64.9, 64.9, 29.2], "linear_compressibilities_along_x_y_z_per_TPa": [4.54, 4.54, 11.7], "longitudinal_sound_speed_km_per_s": 3.48, "transverse_sound_speed_km_per_s": 1.83, "mean_sound_speed_km_per_s": 2.04, "debye_temperature_K": 212, "minimum_lattice_thermal_conductivity_W_per_m_K": 0.48}, "structure": {"cell": {"a": 4.449, "c": 9.616}, "sites": [["Ag", "2c", 0.5, 0, 0], ["Ba", "1a", 0, 0, 0.3269], ["Ba", "1b", 0.5, 0.5, 0.6307], ["Te", "1a", 0, 0, 0.8102], ["Se", "1b", 0.5, 0.5, 0.1773], ["F", "2c", 0.5, 0, 0.4818]], "relaxed_in": "r²SCAN", "starting_structure": "a calculated one from the Open Quantum Materials Database"}, "ground_state": {"method": "r²SCAN", "program": "dft", "energy_above_hull_meV_per_atom": 4, "magnetic_order": "none"}, "run_times": {"this_property": ["r²SCAN relaxation in a fixed cell for the elastic constants, 2 runs (8 atoms, 100 k-points, 5 steps): 17 to 27 s each on 16 vCPUs.", "r²SCAN relaxation in a fixed cell for the elastic constants, 3 runs (8 atoms, 100 k-points): from 26 s (3 steps) to 39 s (4 steps) on 4 vCPUs (AMD EPYC), summing to 1.7 min.", "Together these used 19 vCPU-minutes."]}}